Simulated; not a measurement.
{"formula": "AgAuCl4", "space_group": "C2/c", "property": "infrared spectrum", "method": {"name": "r²SCAN+rVV10, from the harmonic vibrations at Γ and the Born charges, with the response to a field in r²SCAN", "program": "dft", "known_error": "In our tests of r²SCAN on 200 measured infrared and Raman lines of 41 crystals, half of the frequencies were within 1.6% and nine in ten within 7%, soft ones worst, but no intensity was compared with a measurement."}, "notes": ["By symmetry, the optical modes are 7Ag + 8Bg, seen in Raman spectra alone; and 9Au + 9Bu, seen in infrared spectra alone.", "Only a few kinds of bond are examined in naming a mode's motion, so it may also stretch others.", "The lines are at their harmonic, transverse frequencies. Stability away from Γ wasn't calculated. Intensities are areas, averaged over directions and for a mole of the formula as it's written. A relative one has the largest as 100, and is null where symmetry forbids the line. Brackets give the direction of the field that is absorbed. Only the main shares of the kinetic energy are given.", "The values leave out spin–orbit coupling.", "The remaining notes are on the crystal's structure and ground state.", "r²SCAN+rVV10 puts Cu's and Ag's filled d levels too high, so such a compound's gap is typically 1 to 2 eV too narrow, and can close."], "caution": "Some of these results are doubtful; see the notes after them.", "values": {"infrared_active_lines": 18, "strongest_line_cm-1": 343, "its_intensity_km_per_mol": 76.5, "total_intensity_km_per_mol": 297, "highest_polar_longitudinal_frequency_cm-1": 350, "lines": [{"frequency_cm-1": 26, "symmetry": "Bg", "relative_intensity": null, "raman_active": true, "kinetic_energy": "Ag 87%"}, {"frequency_cm-1": 31, "symmetry": "Au (∥ b)", "relative_intensity": 0, "raman_active": false, "kinetic_energy": "Au 60%, Cl 35%", "motion": "shifts AuCl₄ groups"}, {"frequency_cm-1": 33, "symmetry": "Bu (⊥ b)", "relative_intensity": 0, "raman_active": false, "kinetic_energy": "Au 48%, Cl 28%, Ag 24%", "motion": "shifts AuCl₄ groups"}, {"frequency_cm-1": 47, "symmetry": "Ag", "relative_intensity": null, "raman_active": true, "kinetic_energy": "Ag 76%, Cl 24%"}, {"frequency_cm-1": 50, "symmetry": "Bu (⊥ b)", "relative_intensity": 7, "raman_active": false, "kinetic_energy": "Ag 49%, Au 39%"}, {"frequency_cm-1": 62, "symmetry": "Au (∥ b)", "relative_intensity": 7, "raman_active": false, "kinetic_energy": "Au 54%, Cl 23%, Ag 22%", "motion": "shifts AuCl₄ groups"}, {"frequency_cm-1": 63, "symmetry": "Bg", "relative_intensity": null, "raman_active": true, "kinetic_energy": "Ag 58%, Cl 42%"}, {"frequency_cm-1": 78, "symmetry": "Bu (⊥ b)", "relative_intensity": 46, "raman_active": false, "kinetic_energy": "Ag 60%, Cl 24%, Au 15%"}, {"frequency_cm-1": 78, "symmetry": "Au (∥ b)", "relative_intensity": 10, "raman_active": false, "kinetic_energy": "Au 44%, Ag 38%, Cl 18%"}, {"frequency_cm-1": 83, "symmetry": "Ag", "relative_intensity": null, "raman_active": true, "kinetic_energy": "Cl 96%", "motion": "turns AuCl₄ groups"}, {"frequency_cm-1": 91, "symmetry": "Bg", "relative_intensity": null, "raman_active": true, "kinetic_energy": "Cl 96%", "motion": "turns AuCl₄ groups"}, {"frequency_cm-1": 93, "symmetry": "Ag", "relative_intensity": null, "raman_active": true, "kinetic_energy": "Cl 99%", "motion": "turns AuCl₄ groups"}, {"frequency_cm-1": 105, "symmetry": "Bg", "relative_intensity": null, "raman_active": true, "kinetic_energy": "Cl 73%, Ag 27%", "motion": "turns AuCl₄ groups"}, {"frequency_cm-1": 122, "symmetry": "Bg", "relative_intensity": null, "raman_active": true, "kinetic_energy": "Cl 84%, Ag 16%", "motion": "turns AuCl₄ groups"}, {"frequency_cm-1": 128, "symmetry": "Au (∥ b)", "relative_intensity": 16, "raman_active": false, "kinetic_energy": "Cl 78%, Au 20%", "motion": "bends AuCl₄ groups"}, {"frequency_cm-1": 130, "symmetry": "Bu (⊥ b)", "relative_intensity": 5, "raman_active": false, "kinetic_energy": "Cl 83%", "motion": "bends AuCl₄ groups"}, {"frequency_cm-1": 141, "symmetry": "Bu (⊥ b)", "relative_intensity": 10, "raman_active": false, "kinetic_energy": "Cl 70%, Au 29%", "motion": "bends AuCl₄ groups"}, {"frequency_cm-1": 142, "symmetry": "Ag", "relative_intensity": null, "raman_active": true, "kinetic_energy": "Cl 82%, Ag 18%", "motion": "turns AuCl₄ groups"}, {"frequency_cm-1": 154, "symmetry": "Au (∥ b)", "relative_intensity": 30, "raman_active": false, "kinetic_energy": "Cl 81%", "motion": "bends AuCl₄ groups"}, {"frequency_cm-1": 167, "symmetry": "Bu (⊥ b)", "relative_intensity": 8, "raman_active": false, "kinetic_energy": "Cl 86%", "motion": "bends AuCl₄ groups"}, {"frequency_cm-1": 172, "symmetry": "Au (∥ b)", "relative_intensity": 11, "raman_active": false, "kinetic_energy": "Cl 89%", "motion": "bends AuCl₄ groups"}, {"frequency_cm-1": 194, "symmetry": "Au (∥ b)", "relative_intensity": 0, "raman_active": false, "kinetic_energy": "Cl 93%", "motion": "bends AuCl₄ groups"}, {"frequency_cm-1": 195, "symmetry": "Bg", "relative_intensity": null, "raman_active": true, "kinetic_energy": "Cl 92%", "motion": "bends AuCl₄ groups"}, {"frequency_cm-1": 197, "symmetry": "Bu (⊥ b)", "relative_intensity": 18, "raman_active": false, "kinetic_energy": "Cl 86%", "motion": "bends AuCl₄ groups"}, {"frequency_cm-1": 203, "symmetry": "Ag", "relative_intensity": null, "raman_active": true, "kinetic_energy": "Cl 100%", "motion": "bends AuCl₄ groups"}, {"frequency_cm-1": 303, "symmetry": "Ag", "relative_intensity": null, "raman_active": true, "kinetic_energy": "Cl 100%", "motion": "stretches Au–Cl antisymmetrically"}, {"frequency_cm-1": 304, "symmetry": "Bg", "relative_intensity": null, "raman_active": true, "kinetic_energy": "Cl 100%", "motion": "stretches Au–Cl antisymmetrically"}, {"frequency_cm-1": 324, "symmetry": "Bg", "relative_intensity": null, "raman_active": true, "kinetic_energy": "Cl 100%", "motion": "stretches Au–Cl symmetrically"}, {"frequency_cm-1": 327, "symmetry": "Ag", "relative_intensity": null, "raman_active": true, "kinetic_energy": "Cl 100%", "motion": "stretches Au–Cl symmetrically"}, {"frequency_cm-1": 334, "symmetry": "Bu (⊥ b)", "relative_intensity": 95, "raman_active": false, "kinetic_energy": "Cl 74%, Au 26%", "motion": "stretches Au–Cl antisymmetrically"}, {"frequency_cm-1": 340, "symmetry": "Au (∥ b)", "relative_intensity": 19, "raman_active": false, "kinetic_energy": "Cl 74%, Au 26%", "motion": "stretches Au–Cl antisymmetrically"}, {"frequency_cm-1": 343, "symmetry": "Bu (⊥ b)", "relative_intensity": 100, "raman_active": false, "kinetic_energy": "Cl 75%, Au 25%", "motion": "stretches Au–Cl antisymmetrically"}, {"frequency_cm-1": 349, "symmetry": "Au (∥ b)", "relative_intensity": 3, "raman_active": false, "kinetic_energy": "Cl 76%, Au 24%", "motion": "stretches Au–Cl antisymmetrically"}]}, "structure": {"cell": {"a": 12.405, "b": 4.024, "c": 13.041, "beta": 117.84}, "sites": [["Ag", "4e", 0, 0.4836, 0.25], ["Au", "4a", 0, 0, 0], ["Cl", "8f", 0.1206, 0.016, 0.4087], ["Cl", "8f", 0.1404, 0.3197, 0.6502]], "relaxed_in": "r²SCAN+rVV10", "starting_structure": "a measured one from the Crystallography Open Database"}, "ground_state": {"method": "r²SCAN+rVV10", "program": "dft", "energy_above_hull_meV_per_atom": 0, "magnetic_order": "none"}, "notes_on_the_results": {"notes": ["The second strongest line, at 334 cm⁻¹, is 95% as strong as the strongest, so a small error could make them change places.", "The Born charges, as means over directions and each element's atoms, are 1.35 for Ag, 1.34 for Au and −0.67 for Cl. A line's dipole needn't follow from the mean Born charges, since their principal values run from 0.75 to 1.89 for Ag, from 0.65 to 1.70 for Au and from −1.26 to −0.07 for Cl."]}, "run_times": {"this_property": ["r²SCAN+rVV10 finite-difference Γ-point phonons with their ground state (12 atoms, 162 k-points): 95 s on 16 vCPUs (AMD EPYC).", "r²SCAN DFPT permittivity and Born charges with their ground state (12 atoms, 162 k-points, further k-points of its own for the field's response): 59 s on 16 vCPUs (AMD EPYC).", "Together these used 41 vCPU-minutes."]}}